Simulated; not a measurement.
{"formula": "Ca3YPt4", "space_group": "I4/mmm", "property": "relaxed structure and formation energy", "method": {"name": "r²SCAN", "program": "our DFT code", "known_error": "On alloys and other crystals with few anions or none in our tests, it missed measured formation enthalpies by 0.05 eV per atom and volumes by 1.5% on average. Its competing phases and elements may have used any of our builds. Put on one zero, their energies agreed within 0.13 meV per atom in nine of ten, but about one magnetic run in fifty ended in another state."}, "notes": ["A learned potential took the relaxation's first steps, and DFT finished it. No distortion of lower symmetry was looked for, except any that an order of spins or orbitals brings, so the crystal may be unstable against one.", "The values with spin–orbit coupling rest on a further run, with no atom moved. All the others leave it out. In our tests on six compounds, our DFT code and VASP differed by 0.01 eV per atom on average in the coupling's effect on the formation energy.", "The hull is built from a list of measured and predicted phases of these elements, in the same method. Most of those were relaxed by a learned potential and then loosely by DFT, which in a few left the potential's cell as it was.", "In our tests the cohesive energies of 22 transition metals missed by 0.4 eV per atom on average, and a compound carries its elements' errors in proportion.", "The states at the Fermi level are averaged over about 0.1 eV.", "A label such as Ca1 counts that element's sites, in the structure's order.", "The formation energy is relative to fcc Ca, hcp Y (ferromagnetic in r²SCAN, unlike the real metal; the moments lower that metal by about 40 meV per Y atom) and fcc Pt.", "Our list of phases has no other structure of this formula, so none was compared."], "values": {"formation_energy_eV_per_atom": -1.041, "energy_above_hull_meV_per_atom": 30, "cohesive_energy_eV_per_atom": 5.18, "band_gap_eV": 0.0, "states_at_fermi_level_per_eV_per_atom": 0.31, "unenhanced_sommerfeld_coefficient_mJ_per_K2_per_mol_of_atoms": 0.72, "density_g_per_cm3": 9.83, "volume_Å3_per_atom": 20.9, "magnetic_order": "none", "formation_energy_with_spin_orbit_eV_per_atom": -0.981, "band_gap_with_spin_orbit_eV": 0.0, "states_at_fermi_level_with_spin_orbit_per_eV_per_atom": 0.35, "dimensions_of_bonding": 3, "is_polar": false, "nearest_neighbours_Å": {"Ca–Pt": 2.97, "Y–Pt": 2.97}, "neighbours": {"Ca1": "8 Pt at 2.97 Å, 2 Ca at 3.43 Å and 4 Y at 3.47 Å", "Ca2": "8 Pt (4 at 3.02 and 4 at 3.07 Å), 5 Ca (1 at 3.43 and 4 at 3.47 Å) and 1 Y at 3.51 Å", "Y": "8 Pt at 2.97 Å and 6 Ca (4 at 3.47 and 2 at 3.51 Å)", "Pt": "6 Ca (2 at 2.97, 2 at 3.02 and 2 at 3.07 Å), 2 Y at 2.97 Å and 5 Pt (1 at 3.34 and 4 at 3.47 Å)"}, "lowest_mixture_of_other_formulas": [{"formula": "CaPt", "space_group": "P6_3/mmc", "share_of_atoms": 0.5, "formation_energy_eV_per_atom": -0.971, "structure_is_by_analogy": true}, {"formula": "CaYPt2", "space_group": "Pmn2_1", "share_of_atoms": 0.5, "formation_energy_eV_per_atom": -1.172, "structure_is_by_analogy": true}], "energy_above_that_mixture_meV_per_atom": 30}, "structure": {"cell": {"a": 4.906, "c": 13.897}, "sites": [["Ca", "2a", 0, 0, 0], ["Ca", "4e", 0, 0, 0.2471], ["Y", "2b", 0, 0, 0.5], ["Pt", "8g", 0, 0.5, 0.1201]], "relaxed_in": "r²SCAN", "before_relaxation": {"source": "a calculated one from the Alexandria database", "space_group": "I4/mmm", "cell": {"a": 4.926, "c": 14.067}, "sites": [["Ca", "2a", 0, 0, 0], ["Ca", "4e", 0, 0, 0.2473], ["Y", "2b", 0, 0, 0.5], ["Pt", "8g", 0, 0.5, 0.1203]]}}, "notes_on_the_results": {"notes": ["The relaxed crystal is itself among the listed phases, one from Alexandria.", "No lower state came from starting with parallel spins."]}, "run_times": {"relaxation_and_ground_state": ["The learned potential PET-MAD, first guess at the structure, which DFT may not use (8 atoms): 11 s on 4 vCPUs (AMD EPYC).", "Our DFT code, r²SCAN single point, 5 runs (8 atoms): from 6 s (75 k-points, spin-polarised) to 13 s (200 k-points, spin-polarised, light settings) on 4 vCPUs, summing to 39 s.", "Our DFT code, r²SCAN relaxation (8 atoms, 243 k-points, 5 steps): 23 s on 4 vCPUs (AMD EPYC).", "Our DFT code, r²SCAN relaxation (8 atoms, 512 k-points, 4 steps): 11 s on 16 vCPUs (AMD EPYC).", "Our DFT code, r²SCAN single point with band energies (8 atoms, 256 k-points, bands at 128 k-points): 20 s on 4 vCPUs (Intel Xeon 6975P-C).", "Our DFT code, r²SCAN single point with density of states (8 atoms, 147 k-points, 1,176-point k-mesh for the density of states): 9 s on 4 vCPUs (AMD EPYC 9R45).", "Our DFT code, r²SCAN+SOC single point with density of states (8 atoms, 147 k-points, 1,176-point k-mesh for the density of states): 3.6 min on 4 vCPUs (AMD EPYC 7R43).", "Together these used 24 vCPU-minutes."]}}